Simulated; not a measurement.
{"formula": "NpRhIr2B2", "space_group": "Cmmm", "property": "optical response and colour of a metal", "method": {"name": "r²SCAN", "program": "dft", "known_error": "In our tests on 21 metals, its reflectance near 633 nm missed the measured one by 4 percentage points in the median, but by 19 to 28 in copper, TiN and AuAl₂, and in an earlier test by 38 in VN."}, "notes": ["The spectrum is that of independent particles, without local fields or spin–orbit coupling. The free electrons' damping isn't calculated, but taken as 0.1 eV. The transitions between bands are smeared by 0.1 eV, and their lifetimes, which would smooth peaks and dips, are left out.", "A reflectance is a flat surface's at normal incidence, and the colour is that of its mirror reflection in daylight. They and ε are means over polarisations. The film is free-standing and has that mean ε, and the sunlight is AM1.5G. The sphere is far smaller than the wavelength, and a value for a range is a mean over photon energy.", "These are the figures of the magnetic order that is given, and can change much with that order. The plasma energy and colour can be far off if the moments are false. Correlation, which makes the electrons of a narrow f band heavier, is left out, so the real plasma energies are probably lower. r²SCAN misplaces the f levels of Np, so the transitions from or to them are unreliable.", "The lowest plasmon is taken as the first energy at which ε₁ rises through zero with an ε₂ under 2, or under 5 if that zero is sharp. The strongest peak of energy loss can lie far higher. Over 8 eV ε₁ often grazes zero, so the plasmon can be many eV wide, and another zero could have counted. Its energy hasn't been tested against measurement.", "The remaining notes are on the crystal's structure and ground state.", "A partly filled 5f shell has several states in r²SCAN, and a calculation can end in one that is up to 0.1 eV per atom above the lowest, with another gap and another ranking of the magnetic orders. In our tests, r²SCAN's volumes for metals with moments on uranium, plutonium or americium ran from 6% too small to 15% too large.", "The ground state's moments on neptunium are the spins alone, without the orbital moments that spin–orbit coupling brings. The real moments on neptunium, and their order, may be quite different, and in many such metals they vanish.", "DFT can miss strong correlation in the 5f bands of neptunium, so the real states at the Fermi level may be quite different.", "r²SCAN can give a metal moments that are too large, or that the real one lacks, and can choose the wrong order."], "caution": "The crystal's structure or ground state is in some doubt; see the notes after the results.", "values": {"unscreened_plasma_energy_of_free_electrons_eV": 3.93, "least_unscreened_plasma_energy_over_polarisations_eV": 2.71, "polarisation_of_plasmon_and_onset": "along c", "lowest_plasmon_eV": 16.04, "interband_onset_eV": null, "reflectance_percent": {"450 nm": 49, "550 nm": 53, "633 nm": 55, "650 nm": 55}, "permittivity_at_633_nm": {"ε1": 3.8, "ε2": 25}, "interband_ε2": {"0.5 eV": 44, "0.75 eV": 36, "1 eV": 30, "1.25 eV": 28, "1.5 eV": 25, "2 eV": 24, "3 eV": 16, "5 eV": 8.9}, "colour_CIELAB": {"L*": 78, "a*": 1, "b*": 4, "C*": 4}, "sunlight_absorbed_by_an_opaque_piece_percent": 44, "daylight_through_a_10_nm_film_percent": 21, "width_of_hyperbolic_range_eV": 0.0, "absorption_of_a_small_sphere_in_water_um2_per_um3": {"400 to 700 nm": 13, "700 to 1350 nm": 4.2}, "mean_interband_ε2_from_800_to_2500_nm": 32}, "structure": {"cell": {"a": 5.518, "b": 9.505, "c": 3.075}, "sites": [["Np", "2a", 0, 0, 0], ["Rh", "2c", 0.5, 0, 0.5], ["Ir", "4f", 0.25, 0.25, 0.5], ["B", "4i", 0, 0.3337, 0]], "relaxed_in": "r²SCAN", "starting_structure": "a guess, made by putting other elements into another crystal's structure, and relaxing or resizing it with learned potentials"}, "ground_state": {"method": "r²SCAN", "program": "dft", "energy_above_hull_meV_per_atom": 0, "magnetic_order": "ferromagnetic", "kind_of_order_is_decided_in_this_method": false}, "notes_on_the_results": {"notes": ["The free electrons' plasma energy is 3.93 eV (2.7 along a, 3.3 along b and 5.3 along c). The plasmon is given for light polarised along c, where the crystal conducts best. That polarisation's ε₁ first rises through zero at 3.18 eV, but with an ε₂ of 12 that is too damped to count as a plasmon. The lowest zero that is sharp, or has little loss, is the plasmon at 16.04 eV.", "For light polarised along c, the ε₂ of the transitions between bands is already over 1 at 0.3 eV, the lowest energy that is looked at, so no onset is given. A clear window, in which it stays under 1 just above the plasmon, is looked for only where the plasmon lies under 5 eV.", "At 633 nm, by axis, ε is 10 + 26i along a, 4.8 + 22i along b and −3.5 + 25i along c. Depending on the polarisation, it reflects 54% along a, 52% along b and 60% along c, a contrast of 8 points.", "The absorption of a small sphere of it in water has no strong, clear peak between 0.5 and 5 eV, but rises to 48 μm² per μm³ by 5 eV. The sphere's plasmon needs ε₁ near −3.5 and a small ε₂.", "From 0.50 eV to 3.17 eV, ε₁ is negative for one polarisation and positive for another, and that is the widest of several such stretches. But to count as hyperbolic it has to be larger in size than ε₂ in both, and no such range is 0.05 eV wide. Within that stretch it comes nearest at 0.83 eV, where ε is 9.8 + 23i along a, 3.0 + 33i along b and −21 + 51i along c.", "The remaining notes are on the crystal's structure and ground state.", "The magnetic order is undecided, since the lowest states are too close to rank with confidence."]}, "run_times": {"this_property": ["r²SCAN single point with independent-particle optics (6 atoms, 1,080 k-points, 53 empty bands, k·p interpolation between the k-points, spin-polarised): 40 min on 4 vCPUs (AMD EPYC)."]}}